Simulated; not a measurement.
{"formula": "Ca4As2Te", "space_group": "Fd-3m", "property": "band gap under pressure", "method": {"name": "r²SCAN+rVV10, from cells of slightly less and more volume with the shape and atoms relaxed, at 0 K", "program": "dft", "known_error": "In our tests of r²SCAN on nine mostly stiff crystals without moments, the gap's dE/d ln V was on average 1.0 eV from the measured one and its dE/dP 7 meV per GPa, though a soft crystal's error per GPa can be many times that."}, "notes": ["The slopes leave out spin–orbit coupling, which can change them.", "The remaining notes are on the crystal's structure and ground state.", "The gap in r²SCAN+rVV10 is typically 20 to 30% too narrow, by our tests."], "caution": "Some of these results are doubtful; see the notes after them.", "values": {"gap_slope_with_pressure_meV_per_GPa": -4.5, "gap_slope_with_log_volume_eV": 0.16, "least_direct_gap_slope_with_log_volume_eV": 0.14, "hydrostatic_bulk_modulus_GPa": 36.2}, "structure": {"origin_choice": 2, "cell": {"a": 12.483}, "sites": [["Ca", "32e", 0.2323, 0.2323, 0.2323], ["As", "16c", 0, 0, 0], ["Te", "8b", 0.375, 0.375, 0.375]], "relaxed_in": "r²SCAN+rVV10", "starting_structure": "a calculated one from the Alexandria database"}, "ground_state": {"method": "r²SCAN+rVV10", "program": "dft", "energy_above_hull_meV_per_atom": 107, "band_gap_eV": 1.72, "band_gap_with_spin_orbit_eV": 1.68, "magnetic_order": "none"}, "notes_on_the_results": {"notes": ["With 2% less and more volume (steps of 0.02 in ln V), and the shape and atoms relaxed, the pressure changes by +0.75 and −0.70 GPa, which is a bulk modulus of 36.2 GPa.", "The r²SCAN+rVV10 gap changes by −4 meV when squeezed and by +3 meV when stretched, so dE/d ln V is 0.16 eV and dE/dP is −4.5 meV per GPa.", "The least direct gap changes by −4 meV when squeezed and by +2 meV when stretched, so its dE/d ln V is 0.14 eV and its dE/dP is −3.9 meV per GPa.", "A slope of under 1 eV in the volume is within the method's error, so even its sign is unsure.", "The remaining notes are on the crystal's structure and ground state.", "The crystal lies 107 meV per atom above another structure of this formula, one from our own calculations in space group I-42d."]}, "run_times": {"this_property": ["r²SCAN+rVV10 relaxation in a fixed cell, 3 runs (14 atoms, 5×5×5 k-mesh): from 7 s (1 step) to 13 s (3 steps) on 16 vCPUs (AMD EPYC), summing to 31 s.", "r²SCAN+rVV10 single point with band energies, 3 runs (14 atoms, 3×3×3 k-mesh, bands at 9 k-points): 10 s each on 4 vCPUs (AMD EPYC), summing to 30 s.", "Together these used 10 vCPU-minutes."]}}